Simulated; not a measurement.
{"formula": "TiPt3Al2", "space_group": "P-3m1", "property": "plasma frequency and Fermi velocity", "method": {"name": "r²SCAN", "program": "The DFT code and BoltzTraP2 26.3.1", "known_error": "In our tests on 28 metals, its plasma frequencies missed the measured ones by 13% in the median and were mostly too high, most of all in the magnets Fe and FeSn, at 1.7 and 2.6 times the measured."}, "notes": ["BoltzTraP2 interpolated the bands from 846 irreducible k-points. The sums over the Fermi surface are at 300 K, without spin–orbit coupling. The plasma frequency is Drude's, unscreened. All electrons are taken to have one mean free path λ, which isn't calculated. Correlations that make electrons heavier are left out."], "structure": {"cell": {"a": 4.326, "c": 11.119}, "sites": [["Ti", "2d", "1/3", "2/3", 0.169], ["Pt", "2c", 0, 0, 0.2764], ["Pt", "2d", "1/3", "2/3", 0.423], ["Pt", "2d", "1/3", "2/3", 0.9316], ["Al", "1a", 0, 0, 0], ["Al", "1b", 0, 0, 0.5], ["Al", "2d", "1/3", "2/3", 0.672]], "relaxed_in": "r²SCAN", "starting_structure": "a calculated one from the Alexandria database"}, "values": {"plasma_frequency_eV": 4.02, "rms_fermi_velocity_1e5_m_per_s": 4.15, "resistivity_times_mean_free_path_1e-16_ohm_m2": 13.8, "lowest_plasma_frequency_eV": 3.13, "highest_plasma_frequency_eV": 4.39, "resistivity_times_mean_free_path_along_best_axis_1e-16_ohm_m2": 12.0, "resistivity_times_mean_free_path_along_worst_axis_1e-16_ohm_m2": 19.8}, "ground_state": {"method": "r²SCAN", "program": "dft", "energy_above_hull_meV_per_atom": 80, "magnetic_order": "none"}, "notes_on_the_results": {"notes": ["The plasma frequency is 4.39 eV in the ab plane and 3.13 along c, with a root mean square of 4.02. On their own k-mesh, these sums have 0.54 states per eV and atom at the Fermi level.", "The resistivity times λ is 12.0 × 10⁻¹⁶ Ω m² in the ab plane and 19.8 along c, with a harmonic mean of 13.8."]}, "run_times": {"this_property": ["r²SCAN single point with band energies (12 atoms, 243 k-points, bands at 68 k-points): 10 s on 4 vCPUs (AMD EPYC).", "r²SCAN single point with band energies, 6 runs (12 atoms, 243 k-points): from 11 s (bands at 320 k-points) to 25 s (bands at 846 k-points) on 16 vCPUs, summing to 93 s.", "BoltzTraP2, band interpolation and Boltzmann transport, 4 runs (12 atoms, 8 bands): from 4 s (68 irreducible k-points) to 7 s (846 irreducible k-points) on 4 vCPUs (Intel Xeon), summing to 20 s.", "Together these used 27 vCPU-minutes."]}}